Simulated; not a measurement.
{"material": "amorphous SiO₂/largely crystalline HfO₂ with an oxide layer of 75% Nb and 25% Dy", "family": "dipole layers between amorphous silica and largely crystalline hafnia", "design": {"dopant": "Dy", "codopant": "Nb", "share": 75}, "added_cations_1e14_per_cm2": {"Dy": 1.81, "Nb": 5.44}, "method": "Learned potentials made this structure. NEP89 quenched the two films, and PET-MAD relaxed them, and then, with every mass set to 25 u, melted the middle of the stack at 5000 K, held it at 3200 K for 4.5 ps, cooled it to 1400 K in 9 ps and then to 100 K, and relaxed it. r²SCAN in our DFT code at 500 eV (PAW, Γ point, dipole correction) then relaxed it for up to 12 steps, towards 0.12 eV/Å. Atoms tagged 0 stayed where the potentials put them, and those tagged 2 moved as one body. The undoped stacks' and crystalline oxides' values were calculated beforehand in our DFT code, with the same PAW files. A threshold shift is the vacuum step of a blank, which is the same stack with a layer of HfO₂, less this stack's. The learned potential is poor for open 4f shells, so it melted Y in place of Dy, and only the DFT relaxation tells the two apart. There Dy is trivalent, with its 4f electrons held in the core, so their levels are left out of the gap.", "check_against_measurements": "This method missed its check: for six elements, differences between mean shifts were 0.32 V off, where 0.25 was allowed and predicting no change gives 0.44. That supports a large change's direction, and not its size. The other quantities are unchecked. Measured with Dy alone, in other stacks: about −0.25 V from a 1 nm cap, of which an unknown share reached the interface (Van Elshocht et al., Journal of Vacuum Science and Technology B 27, 209, 2009). No measured shift was compared for Nb.", "limits": "There is no silicon channel, gate metal or fixed charge, and the layer was put at the interface by hand. The potentials have no explicit long-range electrostatics. PET-MAD's energies favour large dipoles more than r²SCAN's do, so it probably exaggerates differences between layers. The slab's free faces can set its gap. The melt's height is fixed by an assumed volume for each oxide, which the added thickness mostly repeats.", "note": "This is one small glass. Its step scatters from glass to glass by 0.6 to 1.2 V, depending on the layer, so only the mean of many is a prediction. A state's shares are as our DFT code divides it among the atoms, and another division would give other shares.", "caution": "Some of these results are doubtful; see the notes after them.", "zero_of_the_shifts": "The blank only adds HfO₂ to HfO₂, which should shift nothing, yet its vacuum step lies 0.26 ± 0.05 V from that of the stack with no layer, for an unknown cause. So the zero of these shifts is unsure by about that much, and those from the blank were mostly more negative than the measured ones. This layer's mean shift is negative from the blank and positive from the stack with no layer, so the calculation doesn't show which way it moves a threshold.", "threshold_shift_of_all_cells_V": {"mean": -0.151, "standard_error": 0.07, "cells": 128, "mean_from_the_stack_with_no_layer": 0.113}, "r2SCAN": {"vacuum_step_hafnia_less_silica_eV": -1.218, "slab_gap_eV": 3.526, "highest_filled_state_shares": {"Si": 0.0, "O": 0.95, "Hf": 0.05, "Nb": 0.0, "Dy": 0.0}, "lowest_empty_state_shares": {"Si": 0.01, "O": 0.32, "Hf": 0.03, "Nb": 0.64, "Dy": 0.0}, "threshold_shift_V": -1.184, "largest_force_left_eV_per_angstrom": 0.731, "dopants": {"Dy": {"effective_coordination_number": 4.59, "oxygen_bond_angstrom": 2.231, "share_of_its_oxygens_on_Si": 0.7, "share_of_its_oxygens_on_Hf": 0.3}, "Nb": {"effective_coordination_number": 4.77, "oxygen_bond_angstrom": 1.932, "share_of_its_oxygens_on_Si": 0.3, "share_of_its_oxygens_on_Hf": 0.59}}, "Si_O_Si_bridges": 41, "oxygens_on_one_Si": 14, "O_O_bonds": 0}, "structure_from_the_learned_potentials": {"cell_angstrom": [10.5, 10.5, 30.0], "elements": "Si O O O O O Si Si Si O O Si O O O O Si O Si O O Si Si O O O Si O O Si O O Si Si O Si O Si O O Si Si Si O O O O O Si O O O O O O O O O Si O O O Si O Si O Si O O O Si O Hf Hf Hf O O O O O O O O O O O O Hf Hf Hf O O Hf Hf Hf O Hf Hf O Hf Hf O O O O O Hf O O O Hf Hf O Hf O O O Hf O Hf O O O O O O O O Hf O O O O O O Hf Hf Hf O Hf O O O O O O O Nb Nb O O O O O O Nb O O O O Nb Dy O O O O Dy Nb Nb O", "tags": "11100010111010010101100000010100011110001100100101010010101101101001010122221122211221111112112221212121112211112111221221111222221221212221112211111111111111111111111111", "positions_angstrom": [[10.115, 7.659, 15.473], [8.914, 5.167, 10.111], [4.095, 10.274, 9.83], [1.648, 9.165, 5.805], [3.771, 7.743, 5.427], [7.476, 1.032, 6.068], [2.984, 4.041, 11.081], [8.667, 5.42, 8.481], [8.253, 4.144, 11.31], [2.142, 4.263, 15.976], [6.762, 3.738, 10.791], [5.131, 8.196, 6.214], [9.991, 9.009, 12.064], [7.151, 5.95, 8.361], [3.136, 3.356, 7.37], [0.739, 6.526, 15.745], [9.757, 3.975, 6.458], [0.8, 6.357, 12.377], [4.71, 3.02, 7.342], [4.228, 3.029, 11.2], [2.2, 4.137, 9.637], [0.182, 9.459, 6.421], [2.316, 7.725, 6.123], [6.136, 0.165, 8.09], [9.752, 8.157, 6.083], [8.655, 4.036, 7.647], [6.038, 0.501, 6.53], [1.974, 9.595, 11.298], [9.465, 2.635, 5.653], [2.064, 5.485, 12.707], [4.958, 1.707, 6.404], [1.26, 6.576, 5.704], [10.224, 6.617, 6.268], [3.438, 9.17, 10.843], [3.436, 5.538, 11.704], [5.602, 2.681, 10.403], [0.632, 0.943, 12.662], [5.891, 5.716, 7.372], [1.317, 1.88, 8.672], [0.708, 3.971, 7.176], [5.719, 10.402, 9.64], [2.194, 5.829, 15.692], [0.189, 0.71, 8.83], [9.818, 6.382, 7.84], [6.923, 9.588, 12.892], [0.458, 9.828, 7.996], [9.933, 0.17, 5.705], [6.159, 1.18, 10.57], [9.016, 1.282, 6.421], [1.882, 3.878, 12.281], [6.062, 6.858, 6.198], [10.374, 0.37, 10.323], [9.345, 1.273, 8.042], [4.539, 5.926, 8.264], [3.48, 7.742, 10.046], [2.402, 7.455, 7.733], [8.225, 5.091, 12.613], [9.585, 5.311, 5.53], [0.487, 10.164, 11.653], [6.394, 7.142, 12.329], [4.741, 8.423, 7.784], [4.644, 7.886, 14.986], [7.316, 10.48, 14.16], [5.104, 2.772, 8.886], [6.024, 8.657, 11.943], [5.697, 9.625, 5.707], [1.774, 3.389, 8.241], [10.363, 3.853, 13.896], [5.662, 4.224, 6.772], [6.069, 2.223, 16.862], [3.788, 7.325, 8.54], [6.381, 9.089, 10.373], [4.265, 4.602, 24.133], [7.765, 9.854, 24.152], [6.014, 1.937, 23.037], [7.765, 0.822, 22.759], [2.243, 5.059, 20.776], [6.832, 4.983, 15.24], [6.016, 8.56, 24.521], [4.266, 3.349, 22.549], [7.768, 8.604, 22.566], [6.037, 7.186, 17.092], [1.07, 7.364, 18.875], [6.012, 5.749, 24.566], [6.011, 0.503, 24.573], [4.174, 5.037, 19.035], [6.393, 4.636, 19.93], [0.79, 3.25, 16.92], [4.348, 8.822, 20.528], [5.851, 6.354, 19.045], [5.962, 7.348, 20.877], [4.265, 0.821, 22.751], [8.826, 4.819, 14.816], [0.63, 3.767, 20.4], [4.264, 9.856, 24.148], [0.764, 0.823, 22.752], [0.764, 4.603, 24.139], [7.873, 3.386, 20.464], [4.267, 8.601, 22.565], [6.072, 0.943, 18.473], [7.763, 4.602, 24.137], [1.367, 4.642, 18.515], [2.514, 0.506, 24.569], [0.539, 1.747, 15.203], [7.857, 9.972, 18.434], [4.338, 1.944, 18.966], [2.516, 7.192, 23.046], [9.511, 3.31, 24.512], [6.009, 2.301, 20.941], [9.161, 6.922, 14.366], [4.425, 3.44, 20.37], [0.619, 8.563, 20.433], [9.518, 8.562, 24.522], [7.755, 8.726, 20.448], [7.604, 7.454, 18.914], [8.076, 2.956, 14.372], [7.765, 6.077, 22.753], [9.514, 1.94, 23.041], [9.597, 4.116, 16.525], [9.516, 7.193, 23.047], [2.516, 5.75, 24.566], [9.398, 4.632, 20.267], [5.425, 9.732, 17.41], [9.494, 7.487, 20.956], [2.506, 2.441, 20.758], [2.516, 3.31, 24.504], [0.76, 3.35, 22.555], [9.516, 0.505, 24.573], [2.515, 1.939, 23.035], [7.764, 3.35, 22.552], [9.336, 9.932, 20.614], [9.514, 5.75, 24.567], [0.766, 6.075, 22.753], [3.165, 10.257, 20.236], [0.765, 8.6, 22.565], [9.521, 0.796, 19.185], [0.765, 9.857, 24.148], [6.015, 7.192, 23.045], [6.013, 3.308, 24.506], [2.356, 1.16, 19.159], [0.485, 2.336, 18.87], [2.661, 9.448, 16.441], [4.266, 6.075, 22.748], [2.515, 8.562, 24.519], [3.11, 6.572, 16.813], [0.294, 9.082, 15.132], [4.122, 7.612, 18.871], [9.825, 2.152, 13.365], [7.408, 8.566, 17.143], [2.086, 1.406, 17.156], [0.866, 10.26, 19.303], [8.778, 0.6, 13.902], [4.424, 8.976, 12.124], [9.105, 2.806, 11.669], [10.026, 0.323, 17.193], [2.442, 6.126, 19.23], [7.808, 1.987, 18.966], [9.576, 2.114, 20.926], [4.892, 3.723, 14.208], [9.113, 7.832, 16.753], [4.136, 8.345, 16.642], [9.299, 7.048, 12.156], [2.516, 7.598, 20.917], [6.197, 1.135, 14.355], [7.382, 9.508, 15.498], [2.801, 5.92, 14.146], [5.299, 5.939, 13.855], [6.252, 2.917, 15.106], [0.938, 0.157, 16.094], [6.023, 9.948, 20.198]]}, "structure_after_r2SCAN": {"cell_angstrom": [10.5, 10.5, 30.0], "elements": "Si O O O O O Si Si Si O O Si O O O O Si O Si O O Si Si O O O Si O O Si O O Si Si O Si O Si O O Si Si Si O O O O O Si O O O O O O O O O Si O O O Si O Si O Si O O O Si O Hf Hf Hf O O O O O O O O O O O O Hf Hf Hf O O Hf Hf Hf O Hf Hf O Hf Hf O O O O O Hf O O O Hf Hf O Hf O O O Hf O Hf O O O O O O O O Hf O O O O O O Hf Hf Hf O Hf O O O O O O O Nb Nb O O O O O O Nb O O O O Nb Dy O O O O Dy Nb Nb O", "tags": "11100010111010010101100000010100011110001100100101010010101101101001010122221122211221111112112221212121112211112111221221111222221221212221112211111111111111111111111111", "positions_angstrom": [[9.9, 7.786, 15.364], [8.898, 5.187, 10.093], [4.042, 10.309, 9.784], [1.648, 9.165, 5.805], [3.771, 7.743, 5.427], [7.476, 1.032, 6.068], [2.927, 4.032, 11.08], [8.667, 5.42, 8.481], [8.236, 4.184, 11.278], [1.962, 4.425, 15.789], [6.747, 3.718, 10.805], [5.131, 8.196, 6.214], [9.995, 9.065, 12.066], [7.151, 5.95, 8.361], [3.136, 3.356, 7.37], [0.585, 6.717, 15.629], [9.757, 3.975, 6.458], [0.655, 6.363, 12.202], [4.71, 3.02, 7.342], [4.181, 3.035, 11.179], [2.168, 4.148, 9.63], [0.182, 9.459, 6.421], [2.316, 7.725, 6.123], [6.136, 0.165, 8.09], [9.752, 8.157, 6.083], [8.655, 4.036, 7.647], [6.038, 0.501, 6.53], [1.955, 9.676, 11.315], [9.465, 2.635, 5.653], [1.925, 5.537, 12.601], [4.958, 1.707, 6.404], [1.26, 6.576, 5.704], [10.224, 6.617, 6.268], [3.386, 9.216, 10.809], [3.341, 5.559, 11.653], [5.57, 2.678, 10.409], [0.606, 1.005, 12.738], [5.891, 5.716, 7.372], [1.317, 1.88, 8.672], [0.708, 3.971, 7.176], [5.668, 10.414, 9.614], [2.021, 5.993, 15.555], [0.189, 0.71, 8.83], [9.818, 6.382, 7.84], [6.918, 9.448, 12.772], [0.458, 9.828, 7.996], [9.933, 0.17, 5.705], [6.109, 1.166, 10.577], [9.016, 1.282, 6.421], [1.786, 3.905, 12.258], [6.062, 6.858, 6.198], [10.379, 0.438, 10.342], [9.345, 1.273, 8.042], [4.539, 5.926, 8.264], [3.442, 7.774, 10.035], [2.402, 7.455, 7.733], [8.199, 5.148, 12.556], [9.585, 5.311, 5.53], [0.47, 10.245, 11.689], [6.243, 7.061, 12.15], [4.741, 8.423, 7.784], [4.505, 7.943, 14.82], [7.179, 10.546, 13.911], [5.104, 2.772, 8.886], [5.946, 8.598, 11.824], [5.697, 9.625, 5.707], [1.774, 3.389, 8.241], [10.277, 3.873, 14.176], [5.662, 4.224, 6.772], [5.795, 2.234, 16.556], [3.788, 7.325, 8.54], [6.311, 9.064, 10.276], [3.966, 5.159, 23.942], [7.466, 10.412, 23.96], [5.715, 2.495, 22.845], [7.466, 1.38, 22.568], [1.515, 5.757, 20.46], [6.548, 5.033, 15.023], [5.717, 9.117, 24.329], [3.967, 3.906, 22.357], [7.469, 9.161, 22.374], [5.88, 7.391, 16.925], [0.879, 7.958, 18.627], [5.713, 6.306, 24.374], [5.712, 1.06, 24.381], [3.809, 5.645, 19.26], [6.099, 4.925, 19.527], [0.401, 3.452, 16.442], [4.059, 9.241, 20.232], [5.594, 6.732, 18.881], [5.631, 7.836, 20.676], [3.966, 1.379, 22.56], [8.528, 4.938, 14.73], [0.272, 4.18, 20.075], [3.965, 10.413, 23.957], [0.465, 1.38, 22.56], [0.465, 5.16, 23.947], [7.563, 3.731, 20.22], [3.968, 9.158, 22.373], [5.667, 1.143, 18.316], [7.464, 5.159, 23.945], [1.077, 4.994, 18.173], [2.216, 1.063, 24.378], [-0.119, 1.676, 15.337], [7.655, 10.29, 18.193], [4.149, 2.587, 18.68], [2.217, 7.749, 22.854], [9.212, 3.867, 24.32], [5.741, 2.742, 20.806], [8.996, 7.011, 14.241], [4.186, 3.882, 20.181], [0.361, 9.07, 20.262], [9.219, 9.119, 24.33], [7.509, 9.145, 20.267], [7.344, 7.815, 18.793], [7.918, 3.02, 14.268], [7.466, 6.634, 22.562], [9.215, 2.498, 22.849], [9.223, 4.459, 16.512], [9.217, 7.75, 22.855], [2.217, 6.308, 24.375], [9.042, 5.013, 19.919], [5.317, 9.905, 17.114], [9.221, 7.956, 20.776], [2.255, 2.961, 20.495], [2.217, 3.867, 24.312], [0.461, 3.907, 22.363], [9.217, 1.062, 24.382], [2.216, 2.496, 22.843], [7.465, 3.907, 22.36], [9.088, 10.365, 20.402], [9.215, 6.307, 24.375], [0.467, 6.632, 22.561], [3.501, 10.64, 18.918], [0.466, 9.158, 22.373], [9.298, 1.199, 19.0], [0.466, 10.414, 23.956], [5.716, 7.75, 22.853], [5.714, 3.865, 24.314], [2.215, 1.65, 18.838], [0.162, 2.702, 18.466], [2.522, 9.616, 16.192], [3.967, 6.632, 22.556], [2.216, 9.12, 24.327], [2.927, 6.74, 16.68], [0.045, 9.222, 15.021], [3.934, 8.017, 18.583], [9.732, 2.207, 13.37], [7.236, 8.83, 16.992], [1.868, 1.677, 16.863], [0.865, 10.952, 19.718], [8.595, 0.695, 13.507], [4.388, 9.017, 12.072], [9.168, 2.918, 11.649], [10.205, -0.001, 17.499], [2.009, 6.484, 18.857], [7.479, 2.212, 18.825], [9.321, 2.583, 20.698], [4.66, 3.749, 13.969], [8.881, 7.947, 16.618], [4.022, 8.524, 16.449], [9.19, 7.148, 12.063], [2.262, 8.338, 20.747], [6.03, 1.186, 13.968], [7.324, 9.726, 15.316], [2.622, 6.082, 14.007], [5.043, 5.98, 13.663], [6.025, 2.928, 14.837], [0.797, 0.154, 16.097], [5.833, 10.38, 20.085]]}, "notes_on_the_results": {"known_limit": "Where our DFT code holds a lanthanide's 4f shell in the core, it uses pslibrary's PAW files with an added f projector. That projector was set by agreement with VASP, so a repeat in VASP isn't wholly independent. "}, "run_times": ["melt and quench of 2 cells with the learned potential PET-MAD, 64 runs (170 atoms): 2,602 to 6,623 s each on 4 vCPUs (AMD EPYC, Intel Xeon).", "r²SCAN relaxation in our DFT code, 128 runs (170 atoms): 112 to 731 s each on 16 vCPUs (AMD EPYC, Intel Xeon).", "HSE06 single point in our DFT code, 4 runs (170 atoms): 587 to 910 s each on 16 vCPUs (AMD EPYC, Intel Xeon)."]}